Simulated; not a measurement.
{"formula": "GdAu3Al7", "space_group": "R-3c", "property": "plasma frequency and Fermi velocity", "method": {"name": "r²SCAN", "program": "The DFT code and BoltzTraP2 26.3.1", "known_error": "In our tests on 28 metals, its plasma frequencies missed the measured ones by 13% in the median and were mostly too high, most of all in the magnets Fe and FeSn, at 1.7 and 2.6 times the measured."}, "notes": ["BoltzTraP2 interpolated the bands from 4072 irreducible k-points. The sums over the Fermi surface are at 300 K, without spin–orbit coupling, averaged over magnetic domains. The plasma frequency is Drude's, unscreened. All electrons are taken to have one mean free path λ, which isn't calculated. Correlations that make electrons heavier are left out.", "These are the figures of the magnetic order that is given, and can change much with that order.", "The remaining notes are on the crystal's structure and ground state.", "r²SCAN can choose the wrong magnetic order in a metal."], "caution": "The crystal's structure or ground state is in some doubt; see the notes after the results.", "values": {"plasma_frequency_eV": 3.34, "rms_fermi_velocity_1e5_m_per_s": 6.48, "resistivity_times_mean_free_path_1e-16_ohm_m2": 30.4, "lowest_plasma_frequency_eV": 2.19, "highest_plasma_frequency_eV": 3.79, "resistivity_times_mean_free_path_along_best_axis_1e-16_ohm_m2": 24.4, "resistivity_times_mean_free_path_along_worst_axis_1e-16_ohm_m2": 59.0}, "structure": {"cell": {"a": 8.07, "c": 20.997}, "sites": [["Gd", "6b", 0, 0, 0], ["Au", "18e", 0.3238, 0, 0.25], ["Al", "6a", 0, 0, 0.25], ["Al", "36f", 0.0102, 0.2049, 0.137]], "relaxed_in": "r²SCAN", "starting_structure": "a measured one from the Crystallography Open Database"}, "ground_state": {"method": "r²SCAN", "program": "dft", "energy_above_hull_meV_per_atom": 2, "magnetic_order": "antiferromagnetic", "kind_of_order_is_decided_in_this_method": false}, "notes_on_the_results": {"notes": ["The plasma frequency is 3.79 eV in the ab plane and 2.19 along c, with a root mean square of 3.34. On their own k-mesh, these sums have 0.18 states per eV and atom at the Fermi level.", "The resistivity times λ is 24.4 × 10⁻¹⁶ Ω m² in the ab plane and 59.0 along c, with a harmonic mean of 30.4.", "The remaining notes are on the crystal's structure and ground state.", "The magnetic order is undecided, since the lowest states are too close to rank with confidence."]}, "run_times": {"this_property": ["r²SCAN single point with band energies, 21 runs (44 atoms, 108 k-points, spin-polarised): from 2.2 min (bands at 33 k-points) to 12 min (bands at 509 k-points) on 16 vCPUs (AMD EPYC), summing to 2.3 h.", "BoltzTraP2, band interpolation and Boltzmann transport, 5 runs (44 atoms): from 3 s (16 bands, 33 irreducible k-points) to 18 s (18 bands, 1,505 irreducible k-points) on 4 vCPUs, summing to 35 s.", "BoltzTraP2, band interpolation and Boltzmann transport (44 atoms, 18 bands, 4,072 irreducible k-points): 43 s on 32 vCPUs (Intel Xeon).", "Together these used 38 vCPU-hours."]}}